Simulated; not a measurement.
{"formula": "La3CoSb", "space_group": "Pm-3m", "property": "orbital make-up of the electronic states", "method": {"name": "r²SCAN+rVV10, with Löwdin's projections of the states", "program": "our DFT code", "known_error": "In our tests on 61 crystals, our DFT code and VASP agreed within 0.05 eV on a centre and 1 point on a share nine times in ten, but another choice of orbitals often changes a share by 10 to 60% of itself, and typically moves a centre by 0.1 eV, or by 0.3 for an early metal's d and 0.7 for a metal's p."}, "notes": ["Our DFT code projects the states on free atoms' orbitals, made orthogonal by Löwdin's method, and our own script averages over energy, so counts and shares are approximate.", "A shell's centre is the mean energy of the middle 80% of its filled states, over all its element's atoms, and its marks are the means around their 10% and 90% points. Its count includes its share of the bonds, so a formally empty shell has one too.", "Energies are from the Fermi level, and states are counted down to −12 eV, or −17 for La 5d, Sb 5s and Sb 5p. A shell may have gaps between its marks, so its centre is a mean and needn't be a level. Weight in a distant band can pull a mark far out, and the centre too.", "Densities of states are of both spins, and are converged to about 5%, except beside narrow peaks and in dips. Those at the Fermi level are averaged over about 0.1 eV, so beside a steep edge they take in its tail.", "The rest of the states lies in shells that aren't named, such as most elements' outer s, or in no orbital, as between the atoms. Most metals' empty p shells aren't projected on, so their neighbours' counts and shares take in part of that weight.", "The d shell of La is wide enough to take in part of the neighbours' states, so its weight in the filled states and at the Fermi level can be too high.", "The f shell of La is empty in the free atom, so its count is mixed in from other states, and its weight in the filled states and at the Fermi level depends much on the projection.", "These states are calculated without spin–orbit coupling, which would split Sb 5p.", "The remaining notes are on the crystal's structure and ground state.", "r²SCAN puts the magnetic metals Cr, Fe and Co too low in energy beside many of their compounds, so one that has been made can seem unstable, most of all where that element is among its competing phases."], "caution": "The crystal's structure or ground state is in some doubt; see the notes after the results.", "values": {"filled_shells": {"La 5d": {"electrons_per_atom": 2.3, "centre_eV": -2.23, "lower_mark_eV": -4.0, "upper_mark_eV": -0.3}, "La 4f": {"electrons_per_atom": 0.2, "centre_eV": -1.75, "lower_mark_eV": -2.9, "upper_mark_eV": -0.2}, "Co 3d": {"electrons_per_atom": 7.9, "centre_eV": -2.55, "lower_mark_eV": -3.2, "upper_mark_eV": -1.6}, "Sb 5s": {"electrons_per_atom": 1.6, "centre_eV": -9.34, "lower_mark_eV": -9.5, "upper_mark_eV": -9.3}, "Sb 5p": {"electrons_per_atom": 3.8, "centre_eV": -2.63, "lower_mark_eV": -3.4, "upper_mark_eV": -2.0}}, "states_at_the_fermi_level_per_eV_per_atom": 0.64, "mean_states_per_eV_per_atom_in_ranges_from_the_fermi_level": {"−1.5 to 0 eV": 0.48, "−0.3 to 0 eV": 0.76, "0 to 0.3 eV": 0.71, "0 to 1.5 eV": 1.18}, "shares_at_the_fermi_level_percent": {"La 5d": 66, "Co 3d": 8, "La 4f": 8, "Sb 5p": 3, "the rest": 15}, "states_at_the_fermi_level_per_eV_per_atom_of_its_element": {"La 5d": 0.71, "La 4f": 0.087, "Co 3d": 0.26, "Sb 5s": 0.008, "Sb 5p": 0.083}}, "structure": {"cell": {"a": 5.24}, "sites": [["La", "3c", 0, 0.5, 0.5], ["Co", "1b", 0.5, 0.5, 0.5], ["Sb", "1a", 0, 0, 0]], "relaxed_in": "r²SCAN+rVV10", "starting_structure": "a calculated one from the Alexandria database"}, "ground_state": {"method": "r²SCAN+rVV10", "program": "our DFT code", "energy_above_hull_meV_per_atom": 106, "magnetic_order": "antiferromagnetic"}, "notes_on_the_results": {"notes": ["Within 1.5 eV of the Fermi level the density of states, per eV and atom and averaged over about 0.1 eV, is highest (1.93) at +0.85 eV. Within 1.5 eV of the Fermi level it is lowest (0.25) at −1.05 eV.", "The remaining notes are on the crystal's structure and ground state.", "Another structure of this formula, one from Alexandria in space group Pnma, lies 95 meV per atom below the crystal.", "DFT often gives a metal weak moments that the real one lacks, so this one's may not be real."]}, "run_times": {"this_property": ["Our DFT code, r²SCAN+rVV10 single point with density of states, 2 runs (10 atoms, 6×6×6 k-mesh, 11×11×11 k-mesh for the density of states, spin-polarised): 30 to 39 s each on 16 vCPUs (Intel Xeon)."]}}